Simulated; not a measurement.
{"formula": "Ce3AgS6", "space_group": "Cmc2_1", "property": "magnetic ordering temperature, exchange couplings and magnons", "method": {"name": "r²SCAN fit to collinear orders' energies, with a classical Monte Carlo", "program": "The DFT code and UppASD 6.0.2", "known_error": "Our tests had too few crystals with such spins to give its error."}, "notes": ["These values belong to the calculated collinear order, which may well not be the real one, and another order would have others.", "The couplings are from the energies of collinear orders, with the relaxed crystal held. 19 runs were made, in cells of up to 40 atoms. The k-meshes have 24 to 48 points.", "The Curie–Weiss temperature is much rougher than an ordering temperature, and can have the wrong sign where couplings compete.", "With the same couplings, quantum spins S would have mean-field and Curie–Weiss temperatures (S + 1)/S times as large as these classical ones.", "An element's sites are numbered as they come in the structure.", "The remaining notes are on the crystal's structure and ground state.", "r²SCAN leaves the 4f electron of trivalent Ce at the Fermi level, which can make an insulator a metal. A partly filled 4f shell has several states in r²SCAN, and a calculation can end in one that is up to 0.1 eV per atom above the lowest.", "Beside the open 4f shell of trivalent Ce, Eu or Yb, the gap in r²SCAN usually opens at the 4f levels, and was 4 to 8 times too narrow in our tests on five oxides.", "r²SCAN can choose the wrong magnetic order, or give one to a crystal that really has none."], "caution": "The crystal's structure or ground state is in some doubt; see the notes after the results.", "structure": {"cell": {"a": 10.802, "b": 13.33, "c": 6.68}, "sites": [["Ag", "4a", 0, 0.1979, 0], ["Ce", "4a", 0, 0.3922, 0.3776], ["Ce", "8b", 0.1795, 0.1032, 0.4666], ["S", "4a", 0, 0.0267, 0.1772], ["S", "4a", 0, 0.2277, 0.631], ["S", "8b", 0.1596, 0.4716, 0.669], ["S", "8b", 0.1767, 0.273, 0.2084]], "relaxed_in": "r²SCAN", "starting_structure": "a calculated one from the Alexandria database"}, "values": {"neel_temperature_K": null}, "ground_state": {"method": "r²SCAN", "program": "dft", "energy_above_hull_meV_per_atom": 17, "magnetic_order": "antiferromagnetic", "kind_of_order_is_decided_in_this_method": false}, "notes_on_the_results": {"notes": ["Because of the f moments of Ce, none of the figures below is given as a value.", "They are fitted to E = −Σ J e·e over pairs of unit vectors, so a positive J favours parallel spins. There are 10 couplings, out to 7.7 Å, which take in those of longer bonds. Of the couplings, 4 are too small to tell from none, and taken as none. The fit misses the energies by 0.11 meV per spin, where those energies span 17 meV per spin. With only 7 of the couplings it misses by 0.19, so the others may be standing in for something else, and the results are rough. The spins are Ce2 0.5 μB, by the orders' net moments. Spin–orbit coupling is left out, and the functional describes the f moments of Ce badly, so what follows may be far from the truth.", "The chief couplings in meV, each with the first atom's number of such neighbours and how their spins lie: Ce2–Ce2 +15.2 (1 at 3.88 Å, parallel), +0.26 (2 at 4.33 Å, opposed), −0.21 (2 at 5.37 Å, opposed), −0.6 (2 at 5.81 Å, opposed), +0.20 (1 at 6.92 Å, parallel), +0.15 (2 at 7.72 Å, parallel).", "All of one atom's couplings add up to: Ce2 +16.8 meV. In such a sum each counts as positive where it favours this order. In the model, parallel spins lie 1.1 meV per spin above this order, with the structure held.", "In the model this order is stable against every small turn, so no spiral, canting or other order lies lower.", "In a classical Monte Carlo (UppASD) it orders at 8.4 K, against 65 K in mean field. The Curie–Weiss temperature is +57 K for these classical spins.", "Magnons, by UppASD's linear spin-wave theory without anisotropy: their band is 130 meV wide, and long waves travel at 3.7 km/s in the fastest direction and 2.1 in the slowest.", "The remaining notes are on the crystal's structure and ground state.", "The magnetic order is undecided, since the lowest states are too close to rank with confidence."]}, "run_times": {"this_property": ["r²SCAN single point, 19 runs (spin-polarised): from 34 s (20 atoms, 48 k-points) to 4.2 min (40 atoms, 30 k-points) on 16 vCPUs, summing to 29 min.", "UppASD, classical Heisenberg Monte Carlo temperature scan with the model's ground state and spin waves (4 spins and 20 couplings per cell, supercells of some thousands of spins): 19 s on 16 vCPUs (AMD EPYC).", "Together these used 7.7 vCPU-hours."]}}